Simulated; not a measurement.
{"formula": "YMnSi", "space_group": "Pnma", "property": "electric field gradients and quadrupole couplings", "method": {"name": "r²SCAN", "program": "dft", "known_error": "In our tests on 74 crystals, none a known magnet or with a U, 83 quadrupole couplings lay typically 10% from the measured ones, but small ones can be far off, and in four salts with nearly degenerate d orbitals Fe's Mössbauer splittings were mostly 1.6 to 3 times too large."}, "notes": ["The gradients are for atoms at rest. Vzz is the tensor's principal value of largest size. A coupling is the size of eQVzz/h, for the isotope's tabulated quadrupole moment Q (Stone, IAEA, INDC(NDS)-0833, 2021).", "The gradients are those of the magnetic state, whose order, uneven filling of the orbitals or slight distortion can give a site a gradient or an asymmetry that the structure's symmetry forbids. Where it makes a site's atoms differ, the largest is given. An NQR line leaves out the hyperfine field of that order, which would split it.", "The remaining notes are on the crystal's structure and ground state.", "A non-collinear magnetic order, of which none was calculated, may be lower.", "r²SCAN can give a metal moments that are too large, or that the real one lacks, and can choose the wrong order.", "r²SCAN's large moments on Mn made several metals' volumes over 5% too large in our tests."], "caution": "Some of these results are doubtful; see the notes after them.", "structure": {"cell": {"a": 6.983, "b": 4.123, "c": 7.997}, "sites": [["Y", "4c", 0.018, 0.25, 0.1836], ["Mn", "4c", 0.1445, 0.25, 0.5619], ["Si", "4c", 0.2795, 0.25, 0.8864]], "relaxed_in": "r²SCAN", "starting_structure": "a calculated one from the Materials Cloud three-dimensional crystals database, as copied in the data set Massive Atomic Diversity"}, "values": {"sites": {"Y": {"Vzz_1e21_V_per_m2": -2.16, "asymmetry": 0.47}, "Mn": {"Vzz_1e21_V_per_m2": 1.88, "asymmetry": 0.73, "Vzz_axis": "at 85° to its shortest bond (to Si)", "isotope": "55Mn", "quadrupole_coupling_size_MHz": 15.0, "highest_NQR_line_MHz": 4.16}, "Si": {"Vzz_1e21_V_per_m2": 1.99, "asymmetry": 0.32}}}, "ground_state": {"method": "r²SCAN", "program": "dft", "energy_above_hull_meV_per_atom": 16, "magnetic_order": "antiferromagnetic"}, "notes_on_the_results": {"notes": ["By Löwdin's projections, Mn's d orbitals hold 5.56 electrons, and dxy + dx²−y² − (dxz + dyz)/2 − dz² is +0.09, with z along the axis of Vzz. These counts move charge from anions to cations, so they compare only between sites with like neighbours, and to about 0.03 electron. A positive imbalance makes Vzz more positive, but uneven p orbitals, which aren't counted, often outweigh it.", "At Y and Si, a coarser mesh of k-points may change the gradient by up to a quarter, or by 0.04 × 10²¹ V/m² where it is small.", "The remaining notes are on the crystal's structure and ground state.", "The crystal lies 16 meV per atom above another structure of this formula, one from the Materials Project in space group P4/nmm."]}, "run_times": {"this_property": ["r²SCAN single point with electric field gradients, 2 runs (12 atoms, spin-polarised): 36 s (400 k-points) and 78 s (840 k-points) on 16 vCPUs (AMD EPYC).", "r²SCAN single point (12 atoms, 360 k-points, spin-polarised): 49 s on 16 vCPUs (AMD EPYC).", "Together these used 43 vCPU-minutes."]}}